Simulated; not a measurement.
{"series": "Knocking atoms off Si(111), with one H on each top Si atom, then modified (added HCl: 3 in the cell, or 2.6 per nm²), along the normal", "what_changes": "the kicked atoms", "about": "These values are gathered from the members' own records, and the series may have further members that aren't given here. A pair of members is compared in the methods that have both. The methods disagree on it if two put it in opposite orders, each by more than any stated margin, and it's otherwise too close to tell if one is within that margin. Signs are counted likewise. A percentage is null where the mean size is within the margin. Agreement between methods doesn't show that they're right.", "quantities": [{"quantity": "the least kick that takes it off, in eV", "methods_and_checks": ["Molecular dynamics in r²SCAN in VASP, on few k-points, with each threshold found to within 3%. Where surfaces are compared, each has one site, chosen for its few bonds to the host, and beside a foreign atom if any is. It needn't be the easiest site. A group's atoms all get the same velocity, and the threshold for a recoil of just one of them could be quite different. A sample was searched again in other functionals. Three thresholds in r²SCAN were checked against electron-beam damage. A threshold's largest part is the energy to free an atom, which was checked by 24 elements' cohesive energies, without zero-point or spin–orbit terms. In r²SCAN those are a mean of 0.36 eV (6%) off, and the differences between elements 0.51 eV (25%), of which 94% have the right sign. The three thresholds meet the marks that were set beforehand, but those differences miss theirs, of 20%, so a comparison between elemental solids is rough."], "members": [{"member": "Cl from atom 70, with 1 bond to Si", "note": "Cl₃Si leaves.", "r²SCAN": 3.9}, {"member": "H from atom 77, with 1 bond to Si", "r²SCAN": 3.68}, {"member": "Si from atom 75, with 4 bonds to Cl and Si", "note": "SiCl₃ leaves. Its own record lists doubts.", "r²SCAN": 4.61}, {"member": "SiCl₃ from atom 75, with 1 bond to Si", "r²SCAN": 3.9}]}, {"quantity": "the frozen removal energy, in eV", "methods_and_checks": ["In VASP, on few k-points. The energy to take the kicked atoms far away with every atom frozen, theirs and the slab's, as single points on the r²SCAN structure. The slab and the free atoms are each neutral, and each the lowest that a few starting spins led to. The other methods start from r²SCAN's electronic states, and only rVV10 has long-range dispersion. Nothing relaxes, so it's more than a desorption energy. It can't be measured."], "members": [{"member": "Cl from atom 70, with 1 bond to Si", "r²SCAN": 4.43, "r²SCAN+rVV10": 4.53, "PBEsol": 4.7, "RPBE": 4.11, "HSE06": 4.42}, {"member": "H from atom 77, with 1 bond to Si", "r²SCAN": 3.61, "r²SCAN+rVV10": 3.62, "PBEsol": 3.62, "RPBE": 3.46, "HSE06": 3.59}, {"member": "Si from atom 75, with 4 bonds to Cl and Si", "note": "Its own record lists doubts.", "r²SCAN": 12.29, "r²SCAN+rVV10": 12.42, "PBEsol": 12.32, "RPBE": 11.17, "HSE06": 12.57}, {"member": "SiCl₃ from atom 75, with 1 bond to Si", "r²SCAN": 2.84, "r²SCAN+rVV10": 3.17, "PBEsol": 2.96, "RPBE": 2.23, "HSE06": 2.78}], "agreement": {"margin": 0.1, "all methods": {"on_each_member's_sign": {"agree": 4, "disagree": 0}, "on_each_pair's_order": {"agree": 6, "disagree": 0}}, "r²SCAN+rVV10 against r²SCAN": {"on_each_member's_sign": {"agree": 4, "disagree": 0}, "on_each_pair's_order": {"agree": 6, "disagree": 0}, "mean_difference": 0.143, "mean_absolute_difference_as_percent_of_the_mean_size": 2.5, "mean_absolute_difference_in_changes_between_members_as_percent_of_their_mean_size": 3.4}, "PBEsol against r²SCAN": {"on_each_member's_sign": {"agree": 4, "disagree": 0}, "on_each_pair's_order": {"agree": 6, "disagree": 0}, "mean_difference": 0.108, "mean_absolute_difference_as_percent_of_the_mean_size": 1.9, "mean_absolute_difference_in_changes_between_members_as_percent_of_their_mean_size": 3.0}, "RPBE against r²SCAN": {"on_each_member's_sign": {"agree": 4, "disagree": 0}, "on_each_pair's_order": {"agree": 6, "disagree": 0}, "mean_difference": -0.55, "mean_absolute_difference_as_percent_of_the_mean_size": 9.5, "mean_absolute_difference_in_changes_between_members_as_percent_of_their_mean_size": 11.0}, "HSE06 against r²SCAN": {"on_each_member's_sign": {"agree": 4, "disagree": 0}, "on_each_pair's_order": {"agree": 6, "disagree": 0}, "mean_difference": 0.0475, "mean_absolute_difference_as_percent_of_the_mean_size": 1.6, "mean_absolute_difference_in_changes_between_members_as_percent_of_their_mean_size": 3.5}}}]}